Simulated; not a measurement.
{"material": "P-3m1 Ti₂O(0001) on Pm-3m ScAl₃(111)", "family": "joints between two conductors", "design": {"substrate": "ScAl3", "film": "Ti2O", "fit": 1}, "method": "One abrupt interface between two stoichiometric slabs in vacuum, at 0 K, with the film strained to the substrate. Indices are on the axes of each space group's standard setting. Each crystal was relaxed beforehand in r²SCAN+rVV10 in VASP. The learned potential PET-MAD ranked its faces and endings, and with D3 chose the arrangement, and but for magnetic metals and some other magnets set the film's thinning and inner displacements and each slab's far face, which DFT holds as they are. r²SCAN+rVV10 in our DFT code (PAW, 480 eV, dipole correction) relaxed up to 6 Å on each side of the interface, and the same atoms of each slab alone, for up to three pairs of endings. The values are those of the pair with the highest work of separation less the cost of its two cuts, which is the potential's less what the bare slabs gain in DFT.", "check_against_measurements": {"summary": "The works were compared with published values for 30 pairs. The 6 pairs of solid elements, whose values rest on estimated surface energies, were 0.27 J/m² off (root mean square), but the 24 of a metal on a carbide, nitride or boride, mostly measured as liquid drops and then raised by 28% (the median by which the solid metals' calculated surface energies exceed their liquids' measured surface tensions), were 1.3 J/m² too high on average, and their differences hardly beat predicting none (1.15 against 1.26 J/m²). The work functions of 41 faces, nearly all of elements, were 0.31 eV off, and 0.11 eV too low on average. Works between other compounds, and the distance, are unchecked. About a fifth of the library was added after this comparison: most of its magnets, ordered alloys and semimetals, every crystal of over 24 atoms, and those with Pr, Nd or a noble gas.", "properties": {"work of separation": {"bar": "missed, with an error in a change of 1.18 J/m², against a bar of 0.45 and 1.44 for predicting no change", "least_change_taken_as_resolved": "1.45 J/m²"}, "contact potential": {"bar": "missed, with an error in a change of 0.41 eV, against a bar of 0.30 and 0.82 for predicting no change", "least_change_taken_as_resolved": "0.45 eV"}}}, "warnings": ["Nothing tests whether the two crystals would react, or whether this interface could be grown. Other faces, endings or oxygen contents can give very different values."], "substrate": {"formula": "ScAl3", "space_group": "Pm-3m", "lattice_lengths_A": [4.079, 4.079, 4.079], "face": "(111)", "cells_in_the_ending": 1, "outer_planes_before_relaxing": "ScAl₃, ScAl₃ at 2.4 Å", "bare_work_function_eV": 4.36}, "film": {"formula": "Ti2O", "space_group": "P-3m1", "lattice_lengths_A": [2.948, 2.948, 4.814], "face": "(0001)", "cells_in_the_ending": 1, "outer_planes_before_relaxing": "Ti, Ti at 2.2 Å", "note": "The lattice lengths are the unstrained crystal's, and the bare levels the strained film's.", "bare_work_function_eV": 4.79}, "fit": "4 cells of Ti₂O(0001) on 1 of ScAl₃(111), with [2-1-10] along [10-1], in 28.8 Å² and 56 atoms; the film is strained by −2.1% and −2.1% in the plane and +1.6% along its normal", "values": {"work_of_separation_J_per_m2": 3.85, "shortest_distance_across_A": 2.8, "contact_potential_eV": 0.43}, "standard_errors": {}, "definitions": {"work_of_separation_J_per_m2": "The energy to part the interface into two relaxed slabs, with the film still strained.", "shortest_distance_across_A": "The shortest distance between an atom of the substrate and one of the film.", "contact_potential_eV": "The film's work function less the substrate's, on the bare faces that join."}, "search": ["the learned potential PET-MAD, with D3's dispersion, relaxed 32 placings of 2 pairs of endings, and has a work of separation of 4.13 J/m² for this one", "ScAl₃ ends, before relaxing and in one cell of its face, in ScAl₃, ScAl₃ at 2.4 Å", "Ti₂O ends, before relaxing and in one cell of its face, in Ti, Ti at 2.2 Å"], "other_endings": [], "bonding": "shortest distance across 2.80 Å (Ti–Al, the film's atom first); contacts within 1.17 times their covalent radii and 0.7 Å of both atoms' shortest: Ti–Al 31.2 per nm² at 2.80–2.90 Å, Ti–Sc 10.4 per nm² at 3.01–3.02 Å", "structure": {"cell_A": [[5.769, 0.0, 0.0], [-2.885, 4.996, 0.0], [0.0, 0.0, 38.4]], "symbols": "Sc Al Al Al Sc Al Al Al Sc Al Al Al Sc Al Al Al Sc Al Al Al O Ti Ti O Ti Ti O Ti Ti O Ti Ti O Ti Ti O Ti Ti O Ti Ti O Ti Ti O Ti Ti O Ti Ti O Ti Ti O Ti Ti", "substrate_atoms": 20, "positions_from_the_learned_potential_A": [[-0.0, 3.33, 6.85], [4.31, 0.85, 6.76], [2.88, 3.31, 6.76], [1.46, 0.85, 6.76], [5.77, 0.0, 9.22], [1.45, 2.49, 9.16], [2.88, 0.01, 9.16], [4.31, 2.49, 9.16], [2.88, 1.67, 11.54], [-1.44, 4.16, 11.54], [-0.0, 1.67, 11.54], [1.44, 4.16, 11.54], [-0.0, 3.33, 13.87], [4.31, 0.84, 13.91], [2.89, 3.31, 13.9], [1.46, 0.84, 13.91], [2.88, 4.99, 16.17], [1.48, 2.47, 16.29], [2.88, 0.04, 16.29], [4.29, 2.47, 16.29], [0.0, 4.99, 31.64], [1.45, 4.15, 30.73], [0.01, 3.32, 28.37], [0.01, 4.98, 27.07], [1.45, 4.15, 25.75], [0.01, 3.32, 23.51], [0.01, 4.98, 22.18], [1.45, 4.15, 20.87], [0.01, 3.33, 18.49], [2.89, 4.99, 31.64], [-1.44, 4.15, 30.73], [2.89, 3.32, 28.37], [2.89, 4.98, 27.07], [-1.44, 4.15, 25.75], [2.89, 3.32, 23.5], [-2.88, 4.99, 22.18], [-1.43, 4.15, 20.86], [2.89, 3.33, 18.64], [1.45, 2.49, 31.64], [2.89, 1.66, 30.73], [1.45, 0.82, 28.37], [1.45, 2.49, 27.07], [2.89, 1.65, 25.75], [1.45, 0.82, 23.5], [1.44, 2.5, 22.18], [2.89, 1.65, 20.9], [1.44, 0.83, 18.64], [4.33, 2.49, 31.64], [0.0, 1.66, 30.73], [4.33, 0.82, 28.37], [4.33, 2.49, 27.07], [0.01, 1.65, 25.75], [4.33, 0.83, 23.5], [-1.43, 2.5, 22.18], [0.01, 1.66, 20.87], [4.33, 0.83, 18.64]], "relaxed_positions_A": [[-0.0, 3.33, 6.85], [4.31, 0.85, 6.76], [2.88, 3.31, 6.76], [1.46, 0.85, 6.76], [5.77, 0.0, 9.22], [1.45, 2.49, 9.16], [2.88, 0.01, 9.16], [4.31, 2.49, 9.16], [2.88, 1.67, 11.54], [-1.44, 4.16, 11.54], [0.0, 1.67, 11.54], [1.44, 4.16, 11.54], [0.0, 3.33, 13.9], [4.31, 0.84, 13.92], [2.89, 3.31, 13.91], [1.46, 0.84, 13.91], [2.9, 4.99, 16.19], [1.49, 2.47, 16.3], [2.89, 0.04, 16.31], [4.3, 2.47, 16.31], [0.01, 4.99, 31.68], [1.45, 4.16, 30.76], [0.01, 3.32, 28.41], [0.01, 4.99, 27.11], [1.45, 4.16, 25.78], [0.01, 3.32, 23.56], [0.01, 4.98, 22.23], [1.44, 4.15, 20.89], [0.0, 3.33, 18.53], [2.89, 4.99, 31.68], [-1.43, 4.16, 30.76], [2.89, 3.32, 28.41], [2.89, 4.99, 27.11], [-1.43, 4.16, 25.78], [2.89, 3.32, 23.55], [-2.88, 4.99, 22.23], [-1.42, 4.15, 20.88], [2.89, 3.32, 18.69], [1.45, 2.49, 31.68], [2.89, 1.66, 30.76], [1.45, 0.82, 28.41], [1.45, 2.49, 27.11], [2.89, 1.66, 25.78], [1.45, 0.83, 23.55], [1.45, 2.49, 22.23], [2.89, 1.66, 20.93], [1.46, 0.83, 18.69], [4.33, 2.49, 31.68], [0.01, 1.66, 30.76], [4.34, 0.82, 28.41], [4.34, 2.49, 27.11], [0.01, 1.66, 25.78], [4.34, 0.82, 23.55], [-1.43, 2.49, 22.23], [0.01, 1.67, 20.89], [4.32, 0.83, 18.7]], "largest_force_eV_per_A": 0.009}, "run_times": ["structure search with the learned potential PET-MAD and D3 (56 atoms): 113 s on 16 vCPUs (AMD EPYC).", "r²SCAN+rVV10 relaxation of a slab in our DFT code, 3 runs (20 to 56 atoms): 22 to 364 s each on 16 vCPUs (AMD EPYC, Intel Xeon).", "r²SCAN+rVV10 single point of a slab in our DFT code, 3 runs (20 to 56 atoms): 8 to 56 s each on 16 vCPUs (AMD EPYC)."]}